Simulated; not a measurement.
{"subject": "a clean grain boundary", "material": "Ta (bcc)", "boundary": "Σ29 (730)[001] symmetric tilt boundary", "method": "Plane-wave PAW DFT in our DFT code, at 0 K, without vibrations or spin–orbit coupling. The cell is a periodic bicrystal of 56 atoms, with two equivalent boundaries about 12 Å apart. r²SCAN relaxed its atoms (to 0.01 eV/Å, from a shaken start in place of the program's test for saddles) and its third vector, with the other two held at r²SCAN's bulk lattice. The boundary's energy is the bicrystal's excess over the perfect crystal, on the same k-points in the plane. The work of separation is the energy to part one boundary into two faces in the same repeat, so it has no plastic work and no larger reconstruction. The faces are as the cut leaves them, and may keep part of the boundary. r²SCAN relaxed the faces on a coarser mesh, and their energy is on the bicrystal's. The values in PBEsol and RPBE are single points on r²SCAN's structures, scaled evenly to each method's own bulk volume. The bicrystal's mesh has 78 k-points, a Gaussian smearing of 0.15 eV is extrapolated to none, and the smooth cutoff's middle is 450 eV in r²SCAN, 450 eV in PBEsol and 450 eV in RPBE. The search for lower electronic states was on for these energies.", "search": "Potentials only proposed the structures. 4,967 trials, many with annealing, varied the grains' slide and the boundary's number of atoms, in repeats of up to 2 coincidence cells. Most ran on the learned potential NEP89, and the learned potential PET-MAD ranked the best. The first two searches, which were independent, ended on the same energy. r²SCAN relaxed 5 candidates, and this is the lowest that ended soundly, or the simplest within 0.003 J/m² plus 0.7% of it. The cut is the weakest that the potential found among 40 flat and wavy ones, with the two weakest compared in r²SCAN.", "lab_check": "This sort missed its lab check, of clean boundaries in metals. The median of three of our higher-energy boundaries stood for a polycrystal. The energies were measured hot, and ours are at 0 K. Works of separation are unchecked.", "our_tests": "These are of samples from all our crystals. Of 62 boundaries searched again, about three times as long and from other seeds, 4 fell by 3 to 5% in energy and no other by over 1%. In 30, grains 1.7 times as thick changed the energy by 1.3% on average (at most 6.5%), and the excess volume by 0.03 Å (10% of its mean). Relaxing 13 again, with no symmetry and the program's own tolerances and test for saddles, left 12 within 0.5%, while one grain of the other transformed. On six, VASP's r²SCAN was within 3% of our DFT code's in the work of separation, and in the energy within 4%, or 0.003 J/m² for a twin of 0.02.", "geometry": {"relation": "The upper grain is the lower one turned by 180° about the boundary's normal.", "disorientation_deg": 43.6, "lower_grain's_directions": {"x": "[001]", "y": "[3-70]"}, "r²SCAN_lattice_constants_A": [3.305, 3.305, 3.305], "in_series": ["symmetric tilt about [001], at 46.4° (the tilt angle, which is 0° on (100))"]}, "boundary_energy_J_m2": {"r²SCAN": 1.633, "PBEsol": 1.648, "RPBE": 1.5}, "work_of_separation_J_m2": {"r²SCAN": 3.83, "PBEsol": 3.98, "RPBE": 3.26}, "agreement": "The methods agree on the sign of the boundary's energy, and span 9% of r²SCAN's value. The methods agree on the sign of the work of separation, and span 19% of r²SCAN's value.", "r²SCAN_plain_faces": {"about": "r²SCAN relaxed the perfect crystal's slab, 14 Å thick or more and in its smallest repeat, at the flat cut on this plane that the potential found weakest. Where the grains' planes differ, it's the mean of their two slabs. The work to those faces is the work of that cleaving less the boundary's energy.", "work_of_cleaving_the_perfect_crystal_J_m2": 5.48, "work_of_separation_to_those_faces_J_m2": 3.85}, "r²SCAN_form": {"about": "A bond joins atoms within 3.99 Å. An atom is disturbed if its nearest shells, of twelve or more atoms, lie, as a root mean square, over a tenth of the shortest bond from their places in either grain. A hole's radius is the distance from its middle to the nearest nucleus. Counts are for one boundary.", "excess_volume_A3_per_A2": 0.24, "repeat_in_coincidence_cells": 1, "repeat's_area_A2": 41.6, "the_boundary's_plane_is": "no mirror or glide plane", "disturbed_atoms_per_nm2": 28.9, "net_bonds_missing_per_nm2": 12.0, "bonds_cut_in_separation_per_nm2": 45.7, "shortest_distances_A": {"bicrystal": {"Ta–Ta": 2.59}, "bulk": {"Ta–Ta": 2.86}}, "roomiest_hole's_radius_A": {"bicrystal": 2.29, "bulk": 1.85}}, "r²SCAN_sites": {"about": "The 12 most disturbed of the boundary's unlike sites, and then the bulk's.", "columns": ["element", "height_over_the_boundary_A", "in_each_repeat", "bonds", "shortest_bond_A", "mean_bond_A", "voronoi_volume_A3", "bader_charge_e"], "rows": [["Ta", -0.35, 1, 14, 2.82, 3.14, 19.8, 0.01], ["Ta", -0.21, 1, 12, 2.72, 3.0, 18.1, -0.32], ["Ta", 1.16, 1, 12, 2.75, 3.04, 18.9, -0.28], ["Ta", 1.03, 1, 12, 2.59, 2.99, 17.6, -0.31], ["Ta", -0.56, 1, 15, 2.87, 3.2, 19.9, 0.17], ["Ta", -1.49, 1, 12, 2.75, 3.06, 20.1, 0.07], ["Ta", -1.48, 1, 14, 2.59, 3.15, 19.3, 0.09], ["Ta", 1.67, 1, 14, 2.76, 3.12, 18.4, 0.03], ["Ta", 1.87, 1, 13, 2.86, 3.07, 19.5, 0.11], ["Ta", -2.58, 1, 13, 2.83, 3.02, 18.2, 0.0], ["Ta", -2.31, 1, 13, 2.72, 3.0, 17.5, -0.07], ["Ta", 2.33, 1, 14, 2.79, 3.12, 19.5, 0.15], ["Ta", "bulk", null, 14, 2.86, 3.05, 18.0, 0.0]]}, "r²SCAN_other_forms": [{"repeat_in_coincidence_cells": 1, "boundary_energy_J_m2": 1.635, "excess_volume_A3_per_A2": 0.23}, {"repeat_in_coincidence_cells": 1, "boundary_energy_J_m2": 1.685, "excess_volume_A3_per_A2": 0.28}], "r²SCAN_structure": {"about": "The relaxed bicrystal, in Cartesian Å. One boundary lies at z = 12.39, and the other at about 0.", "cell": [[3.305, 0.0, 0.0], [1.652, 12.584, 0.0], [0.0, 0.0, 24.773]], "atoms": ["Ta 3.30 11.76 1.03", "Ta 1.65 6.52 1.16", "Ta 3.30 1.42 1.67", "Ta 3.30 8.75 1.87", "Ta 1.65 3.72 2.33", "Ta 1.65 10.87 2.98", "Ta 3.30 5.81 3.30", "Ta 1.65 0.61 3.81", "Ta 1.65 7.92 4.13", "Ta 3.30 2.81 4.59", "Ta 3.30 10.04 5.07", "Ta 1.65 4.92 5.48", "Ta 1.65 12.29 5.89", "Ta 3.30 7.05 6.40", "Ta 1.65 1.93 6.74", "Ta 1.65 9.20 7.22", "Ta 3.30 4.11 7.68", "Ta 3.30 11.44 8.01", "Ta 1.65 6.21 8.66", "Ta 3.30 1.07 8.86", "Ta 3.30 8.33 9.47", "Ta 1.65 3.19 9.81", "Ta 1.65 10.56 10.08", "Ta 3.30 5.35 10.89", "Ta 1.65 0.17 10.90", "Ta 1.65 7.66 11.82", "Ta 3.30 2.64 12.04", "Ta 3.30 10.01 12.17", "Ta 1.65 0.82 13.42", "Ta 3.30 6.06 13.55", "Ta 1.65 11.17 14.06", "Ta 1.65 3.83 14.26", "Ta 3.30 8.86 14.72", "Ta 3.30 1.71 15.37", "Ta 1.65 6.78 15.69", "Ta 3.30 11.98 16.19", "Ta 3.30 4.67 16.52", "Ta 1.65 9.78 16.97", "Ta 1.65 2.54 17.46", "Ta 3.30 7.66 17.87", "Ta 3.30 0.30 18.28", "Ta 1.65 5.53 18.79", "Ta 3.30 10.65 19.13", "Ta 3.30 3.39 19.60", "Ta 1.65 8.47 20.07", "Ta 1.65 1.14 20.39", "Ta 3.30 6.37 21.04", "Ta 1.65 11.51 21.25", "Ta 1.65 4.25 21.85", "Ta 3.30 9.39 22.20", "Ta 3.30 2.03 22.47", "Ta 1.65 7.24 23.28", "Ta 3.30 12.41 23.29", "Ta 3.30 4.93 24.21", "Ta 1.65 9.95 24.42", "Ta 1.65 2.58 24.56"]}, "run_times": ["search for the boundary's low forms, on the learned potential NEP89 (in LAMMPS) and the learned potential PET-MAD, 2 runs: 723 to 743 s each on 16 vCPUs (AMD EPYC).", "r²SCAN relaxation of the bulk, in our DFT code (1 atoms): 16 s on 16 vCPUs (AMD EPYC).", "r²SCAN relaxation of one form of the boundary, with single points of it and of the perfect crystal, in our DFT code, 4 runs (56 to 64 atoms): 542 to 824 s each on 16 vCPUs (Intel Xeon, Intel Xeon 6975P-C).", "r²SCAN relaxation of one form of the boundary, with single points of it and of the perfect crystal, in our DFT code (130 atoms): 781 s on 32 vCPUs (Intel Xeon).", "r²SCAN single points of the bicrystal and the perfect crystal, in our DFT code, 3 runs (56 to 64 atoms): 1,362 to 1,766 s each on 16 vCPUs (Intel Xeon, Intel Xeon 6975P-C).", "search for the weakest cut, on the learned potential PET-MAD (56 atoms): 65 s on 16 vCPUs (AMD EPYC).", "r²SCAN relaxation and single point of the cleaved cell, in our DFT code, 3 runs (33 to 56 atoms): 824 to 2,704 s each on 16 vCPUs (AMD EPYC, AMD EPYC 9755, Intel Xeon 6975P-C).", "PBEsol relaxation of the bulk, in our DFT code (1 atoms): 15 s on 16 vCPUs (AMD EPYC).", "PBEsol single points of the bicrystal and the perfect crystal, in our DFT code (56 atoms): 795 s on 16 vCPUs (Intel Xeon 6975P-C).", "PBEsol single point of the cleaved cell, in our DFT code (56 atoms): 1,016 s on 16 vCPUs (AMD EPYC 9755).", "RPBE relaxation of the bulk, in our DFT code (1 atoms): 19 s on 16 vCPUs (AMD EPYC).", "RPBE single points of the bicrystal and the perfect crystal, in our DFT code (56 atoms): 906 s on 16 vCPUs (AMD EPYC 9755).", "RPBE single point of the cleaved cell, in our DFT code (56 atoms): 1,071 s on 16 vCPUs (Intel Xeon).", "search for the perfect crystal's weakest flat cut, on the learned potential PET-MAD (33 atoms): 26 s on 8 vCPUs (AMD EPYC)."]}